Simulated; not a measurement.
{"formula": "Pd", "space_group": "R-3m", "property": "relaxed structure and formation energy", "method": {"name": "r²SCAN", "program": "dft", "known_error": "On elements in our tests, it missed measured volumes by 1.5% on average. Its competing phases and elements may have used one too. Put on one zero, their energies agreed within 0.13 meV per atom in nine of ten, but about one magnetic run in fifty ended in another state."}, "notes": ["A learned potential took the relaxation's first steps, and DFT finished it. No distortion of lower symmetry was looked for, except any that an order of spins or orbitals brings, so the crystal may be unstable against one.", "The hull is built from a list of measured and predicted phases of these elements, in the same method. Most of those were relaxed by a learned potential and then loosely by DFT, which in a few left the potential's cell as it was.", "In our tests the cohesive energies of 22 transition metals missed by 0.4 eV per atom on average, and a compound carries its elements' errors in proportion.", "The states at the Fermi level are averaged over about 0.1 eV.", "A label such as Pd1 counts that element's sites, in the structure's order."], "caution": "Some of these results are doubtful; see the notes after them.", "structure": {"cell": {"a": 2.757, "c": 20.512}, "sites": [["Pd", "3a", 0, 0, 0], ["Pd", "6c", 0, 0, 0.2225]], "relaxed_in": "r²SCAN", "before_relaxation": {"source": "a calculated one from the Alexandria database", "space_group": "R-3m", "cell": {"a": 2.785, "c": 20.715}, "sites": [["Pd", "3a", 0, 0, 0], ["Pd", "6c", 0, 0, 0.2225]]}}, "values": {"formation_energy_eV_per_atom": 0.019, "energy_above_hull_meV_per_atom": 19, "cohesive_energy_eV_per_atom": 4.08, "band_gap_eV": 0.0, "states_at_fermi_level_per_eV_per_atom": 1.28, "unenhanced_sommerfeld_coefficient_mJ_per_K2_per_mol_of_atoms": 3.01, "density_g_per_cm3": 11.78, "volume_Å3_per_atom": 15.01, "magnetic_order": "ferromagnetic", "kind_of_order_is_decided_in_this_method": true, "net_moment_μB_per_formula_unit": 0.42, "dimensions_of_bonding": 3, "is_polar": false, "nearest_neighbours_Å": {"Pd–Pd": 2.76}, "neighbours": {"Pd1": "12 Pd (6 at 2.76 and 6 at 2.78 Å) [cuboctahedron]", "Pd2": "12 Pd (6 at 2.76, 3 at 2.78 and 3 at 2.79 Å) [anticuboctahedron]"}}, "measured": ["Measured on Pd (phase not stated): Sommerfeld coefficient 9.45 mJ/(K²·mol of atoms) (zero field, at 0 K, low-temperature heat capacity).", "Measured on Pd (Fm-3m): Sommerfeld coefficient 9.2 mJ/(K²·mol of atoms) (low temperature).", "Measured on Pd (Fm-3m): Sommerfeld coefficient 9.87 mJ/(K²·mol of atoms) (calorimetric, 99.999% pure).", "Measured on Pd (Fm-3m): band gap 0 eV (a metal, no gap).", "Measured on Pd (phase not stated): band gap 0 eV (a metal, no gap).", "Measured on Pd (fcc, Fm-3m): cohesive energy 3.91 eV per atom (sublimation energy).", "Measured on Pd (Fm-3m): cohesive energy 376.6 kJ/mol.", "Measured on Pd (fcc, Fm-3m): cohesive energy 378.2 kJ/mol (heat of sublimation).", "Measured on Pd (cubic, Fm-3m): density 12.02 g/cm³ (293 K).", "Measured on Pd (Fm-3m): density 12 g/cm³ (near STP).", "Measured on Pd (Fm-3m): volume 14.75 Å³/atom (diffraction).", "Measured on Pd (Fm-3m): volume 14.71 Å³/atom (diffraction)."], "notes_on_the_results": {"notes": ["The formation energy is relative to fcc Pd (ferromagnetic in r²SCAN, unlike the real metal; the moments lower it by about 10 meV per atom).", "Another structure of this formula, a measured one (COD 9008478) in space group Fm-3m, lies 18 meV per atom below the crystal. That structure has a formation energy of 0.000 eV per atom and 15.0 Å³ per atom, and is listed with 1 atom in its primitive cell. On its own mesh of k-points, that structure's gap is zero in r²SCAN.", "DFT often gives a metal weak moments that the real one lacks, so this one's may not be real."]}, "run_times": {"relaxation_and_ground_state": ["The learned potential PET-MAD, first guess at the structure, which DFT may not use (3 atoms): 14 s on 4 vCPUs (AMD EPYC).", "r²SCAN single point, 8 runs: from 5 s (3 atoms, 784 k-points, spin-polarised, light settings) to 16 s (6 atoms, 392 k-points, spin-polarised, light settings) on 4 vCPUs (AMD EPYC), summing to 77 s.", "r²SCAN single point (6 atoms, 2,888 k-points, spin-polarised): 12 s on 16 vCPUs (AMD EPYC).", "r²SCAN relaxation (3 atoms, 1,024 k-points, spin-polarised, 4 steps): 12 s on 4 vCPUs (AMD EPYC).", "r²SCAN relaxation, 3 runs (spin-polarised): from 16 s (3 atoms, 5,488 k-points, 5 steps) to 22 s (6 atoms, 2,888 k-points, 4 steps) on 16 vCPUs (AMD EPYC), summing to 54 s.", "r²SCAN single point, 3 runs (spin-polarised, light settings): from 9 s (3 atoms, 784 k-points) to 42 s (12 atoms, 196 k-points) on 4 vCPUs (AMD EPYC), summing to 68 s.", "r²SCAN single point with band energies (3 atoms, 5,776 k-points, bands at 525 k-points, spin-polarised): 13 s on 16 vCPUs (AMD EPYC).", "Together these used 32 vCPU-minutes."]}}